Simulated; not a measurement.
{"material": "amorphous Sb₃₆Ge₃₄Te₃₀", "nominal_atomic_percent": {"Ge": 34.0, "Sb": 36.0, "Te": 30.0}, "how_its_cells_were_made": "A learned potential (a NEP) cooled 6 melts of about 100 atoms (starting temperature 1200 K) at 0.7 K/ps, under 0.3 GPa, and another, PET-MAD, annealed them. VASP, in r²SCAN+rVV10 without spin, then relaxed each glass's atoms and volume at 0 K. The melts were cooled under a load, which was chosen to bring six trial glasses near their measured densities. So fast a quench leaves more disorder than a real glass has, and the composition may really crystallise or unmix.", "cell": "Number 2 of 6. One cell's values scatter about the glass's.", "atoms_in_the_cell": {"Ge": 34, "Sb": 36, "Te": 30}, "structure": {"method": "A learned potential's quench, last relaxed in r²SCAN+rVV10 by our DFT code.", "cubic_cell_side_angstrom": 14.546, "positions_angstrom": {"Ge": [[6.75, 0.66, 1.82], [1.31, 5.38, 7.8], [3.9, 2.8, 10.79], [2.52, 6.44, 0.54], [13.33, 7.85, 10.1], [10.8, 2.5, 8.49], [2.08, 8.95, 1.12], [2.51, 10.21, 11.75], [10.9, 12.91, 3.32], [14.24, 4.03, 2.88], [7.88, 10.71, 8.11], [0.01, 12.73, 13.26], [3.86, 5.26, 7.92], [10.62, 10.5, 2.85], [13.28, 1.64, 2.3], [5.12, 6.86, 3.81], [8.94, 6.37, 13.34], [0.95, 1.63, 8.6], [0.88, 5.08, 11.58], [5.23, 4.74, 9.92], [10.75, 13.13, 8.82], [12.52, 13.81, 7.16], [12.43, 12.28, 5.2], [3.37, 10.45, 14.04], [1.01, 6.82, 9.85], [7.73, 3.53, 0.44], [12.24, 1.68, 6.64], [7.0, 9.82, 1.42], [13.59, 5.31, 13.22], [10.67, 4.12, 3.69], [4.97, 13.19, 12.18], [12.66, 13.71, 1.54], [3.45, 1.56, 8.69], [0.11, 10.6, 11.99]], "Sb": [[2.61, 1.38, 2.94], [0.0, 9.1, 6.61], [7.75, 7.08, 2.81], [4.41, 0.23, 4.97], [0.02, 13.67, 8.89], [1.73, 12.85, 6.74], [2.97, 12.65, 10.56], [1.86, 14.51, 12.63], [10.48, 7.17, 0.89], [0.02, 10.86, 4.29], [9.74, 9.03, 9.23], [3.67, 13.12, 14.49], [14.18, 2.88, 10.67], [4.82, 7.33, 6.5], [0.11, 3.02, 6.48], [8.31, 12.93, 4.51], [12.73, 2.75, 13.42], [11.95, 7.29, 12.43], [10.84, 11.23, 10.75], [5.83, 9.57, 13.55], [4.82, 6.44, 11.93], [3.27, 8.16, 10.17], [2.99, 4.56, 13.07], [6.64, 12.47, 2.16], [7.1, 1.11, 4.46], [7.87, 5.12, 9.39], [5.56, 1.23, 12.13], [11.73, 4.47, 10.04], [6.98, 11.52, 11.77], [5.2, 2.29, 0.25], [8.22, 1.02, 11.18], [13.41, 10.5, 9.65], [4.04, 4.98, 2.26], [4.22, 13.62, 7.99], [9.66, 8.89, 4.78], [2.12, 3.94, 4.12]], "Te": [[4.47, 3.02, 6.71], [8.73, 3.64, 12.41], [3.79, 9.05, 3.13], [8.57, 13.75, 13.31], [11.01, 4.2, 1.08], [14.45, 6.06, 1.13], [11.3, 0.68, 10.36], [9.54, 10.12, 0.5], [12.76, 5.37, 4.7], [5.69, 10.38, 9.49], [1.41, 6.88, 5.56], [2.39, 10.25, 7.57], [0.26, 0.46, 4.25], [6.62, 6.33, 0.28], [8.09, 8.15, 11.46], [8.24, 13.37, 8.12], [7.16, 10.15, 5.57], [11.15, 10.42, 6.64], [4.35, 12.21, 3.79], [9.21, 1.05, 0.88], [8.13, 4.56, 4.05], [12.09, 13.48, 13.52], [7.54, 6.97, 7.26], [12.25, 6.46, 8.12], [10.87, 1.54, 4.39], [0.43, 12.36, 1.31], [12.83, 9.04, 3.0], [0.61, 2.04, 0.21], [8.26, 2.69, 7.91], [13.43, 9.24, 13.84]]}}, "density": {"method": "The volume that VASP's r²SCAN+rVV10 gave after the learned potential's quench.", "known_error": "It was about 4% under the measured density in 32 chalcogenide glasses and films.", "g_per_cm3": 5.76}, "thermal_conductivity": {"method": "Calculated by the harmonic theory of Allen and Feldman, in r²SCAN+rVV10 without spin, by our plane-wave PAW DFT code. That relaxed the cell's atoms again at its volume, to 0.003 eV/Å, and found its force constants by perturbation theory, at 300 eV and Γ. They were interpolated to 4×4×4 wavevectors. The long-ranged forces of the Born charges are left out in this cell, where the filled and empty levels at that k-point, which may be a defect's, lie within 0.5 eV, and the levels there are smeared by 0.05 eV. A mode's diffusivity sums its couplings to the others by the heat flux, and we gave that sum's delta function a Gaussian's standard deviation of 0.33 meV, which is four spacings of the lower half of the modes. The modes have Bose–Einstein statistics, and the structure is frozen at every temperature. Anharmonicity, the long free paths of sound waves, any electrons' heat and a film's interfaces are left out.", "known_error": "It usually reads low, and it failed its check on changes. For about 35 chalcogenide glasses and films at room temperature, it gave a median of about 0.75 of the measured value, and 0.6 to 1.15 for eight in ten. Most bulk selenides read about 0.7, as did Ge₂Sb₂Te₅, the best-measured film, while one laboratory's films and two Te-rich glasses mostly read high. It followed the changes among bulk Ge–Ga–Se glasses, but among like tellurides it did worse than assuming none. Other temperatures are unchecked, and many such glasses soften or crystallise below 600 K.", "at_300_k_w_per_m_k": 0.161, "along_x_y_and_z_at_300_k_w_per_m_k": [0.143, 0.174, 0.164], "by_temperature_w_per_m_k": {"100 K": 0.15, "150 K": 0.156, "200 K": 0.159, "250 K": 0.16, "300 K": 0.161, "400 K": 0.161, "500 K": 0.162, "600 K": 0.162}}, "run_times": ["r²SCAN+rVV10 relaxation, perturbation theory and Allen–Feldman sums in our DFT code (100 atoms): 979 s on 16 vCPUs (AMD EPYC)."]}